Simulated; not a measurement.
{"formula": "KAgO", "space_group": "I4/mmm", "property": "point defect", "of": {"defect": "interstitial O"}, "method": {"name": "DD-RSH-CAM supercell at one k-point, with the atoms held where r²SCAN left them after a search in PBEsol, and corrected for its size", "program": "VASP 6.6.1, with our DFT code for the band gap and the permittivities, and pydefect 0.10.1 for the correction"}, "notes": ["Charges from +2 to −2 were calculated, in a supercell of 48 atoms whose images lie 10.9 Å apart. There, at one mean-value k-point, away from Γ, VASP relaxed 15 defect structures with PBEsol, and then, with r²SCAN, the best at each charge that the defect held. A relaxation stops, often at its first step in the second functional, once it is predicted to gain under 4 meV more in the first or 8 meV in the second, and that gain is counted. One that runs out of steps may have up to 50 meV left. The size correction (after Kumagai and Oba) uses a static permittivity of 5.0 to 6.3 by axis.", "Each charge's spin was chosen at a k-point that splits degenerate levels, and in PBEsol unless another came close there, so a higher one may be the true one. Only its likeliest places were calculated, so a lower one may have been missed. Only the nearest neighbours are listed, so longer bonds may be left out.", "In our tests on nine oxides of Zn, Cd or main-group metals, DD-RSH-CAM's gap was always wider than the measured one, by 0.7 eV on average. So this gap may be too wide, and levels may lie nearer one edge or both than is given.", "The remaining notes are on the crystal's structure and ground state.", "r²SCAN puts Cu's and Ag's filled d levels too high, so such a compound's gap is typically 0.8 to 1.5 eV too narrow, and can close."], "caution": "Some of these results are doubtful; see the notes after them.", "values": {"host_band_gap_eV": 4.25, "stable_charges": [0, -1], "transition_levels": [{"charges": "0/-1", "above_valence_band_eV": 2.08, "below_conduction_band_eV": 2.17}]}, "structure": {"cell": {"a": 9.837, "c": 5.447}, "sites": [["K", "8i", 0.3213, 0, 0], ["Ag", "8h", 0.3513, 0.3513, 0], ["O", "8j", 0.2049, 0.5, 0]], "relaxed_in": "r²SCAN", "starting_structure": "a measured one from the Crystallography Open Database"}, "ground_state": {"method": "r²SCAN", "program": "our DFT code", "energy_above_hull_meV_per_atom": 0, "magnetic_order": "none"}, "notes_on_the_results": {"notes": ["VASP then ran DD-RSH-CAM on five of the defect's structures and on the perfect cell, with the atoms held. Those are the states that were stable in r²SCAN or might become so, and the hybrid hasn't tested any other charge. The valence-band top is the perfect cell's highest level, moved by r²SCAN's step from its k-point to the true top, and the gap of 4.3 eV is DD-RSH-CAM's by our DFT code. DD-RSH-CAM's share of exact exchange falls from 100% at short range to 27% at long range, which is the inverse of the crystal's electronic permittivity, and is half way between at 0.4 Å.", "As the Fermi level rises through the gap, the defect's charge goes from 0 to −1. (0/−1) lies 2.08 eV above the valence-band top and 2.17 eV below the conduction-band bottom. No positive state was found to be stable in the gap.", "Counting from the valence-band top, the study from r²SCAN's energies, in HSE06's gap of 2.9 eV, has (+1/0) at 0.40 eV; (0/−1) at 1.17 eV. That puts (+1/0) 2.54 eV and (0/−1) 1.77 eV below HSE06's conduction-band bottom.", "At a charge of −1, with one unpaired electron and 92% of the atoms' spin on one O, it has 4 K at 2.92 to 2.96 Å and 4 Ag at 3.11 to 3.17 Å. At a charge of 0, it has 1 O at 1.50 Å, and one O atom has moved 0.8 Å away from it.", "At a charge of 0, DD-RSH-CAM leaves a force of 1.9 eV/Å, net of any in the perfect cell, on an atom, so that state might gain up to some tenths of an eV by relaxing.", "In r²SCAN another spin lay about as low at a charge of 0. The hybrid wasn't run with that spin, so such a charge may be more stable than it seems here."], "on_the_method": {"known_error": "This sort of defect wasn't checked systematically, but donors' levels deeper than 0.1 eV were 0.4 eV from measured ones on average, and anion vacancies' 0.2 eV."}}, "run_times": {"this_property": ["Our DFT code, r²SCAN DFPT permittivity and Born charges with their ground state (12 atoms, 81 k-points, further k-points of its own for the field's response): 11 s on 16 vCPUs (AMD EPYC).", "Our DFT code, RPA@r²SCAN dielectric matrix at one q-point with its ground state (12 atoms, 3 k-points, 1,099 empty bands, 150 eV screening cutoff): 46 s on 16 vCPUs (Intel Xeon).", "Our DFT code, DD-RSH-CAM single point (12 atoms, 45 k-points): 46 s on 16 vCPUs (Intel Xeon).", "Our DFT code, DD-RSH-CAM's screened stand-in single point with band energies (12 atoms, 45 k-points, bands at 2 k-points): 2.5 min on 16 vCPUs (Intel Xeon).", "Our DFT code, r²SCAN single point (12 atoms, 45 k-points): 5 s on 4 vCPUs (Intel Xeon).", "Our DFT code, HSE06 single point with band energies (12 atoms, 45 k-points, bands at 2 k-points): 47 s on 16 vCPUs (Intel Xeon).", "Our DFT code, r²SCAN single point with band energies (12 atoms, 81 k-points, bands at 4 k-points): 7 s on 4 vCPUs (Intel Xeon).", "Our DFT code, r²SCAN DFPT Γ-point phonons, permittivity and Born charges with their ground state (12 atoms, 81 k-points, further k-points of its own for the field's response): 36 s on 16 vCPUs (AMD EPYC).", "pydefect, finite-size charge corrections, 17 runs: 1 to 3 s each on 4 vCPUs, summing to 34 s.", "Its runs, timed or not, include those on the perfect crystal, and the semilocal search for the defect's structures."]}}